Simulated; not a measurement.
{"formula": "CaVCl4", "space_group": "C2/m", "property": "relaxed structure and formation energy", "method": {"name": "r²SCAN+U+rVV10 (U = 1 eV on V)", "program": "dft", "known_error": "On oxides and halides with a U in our tests, it missed measured formation enthalpies by 0.03 eV per atom and volumes by 2% on average. Its competing phases and elements may have used any of our builds. Put on one zero, their energies agreed within 0.13 meV per atom in nine of ten, but about one magnetic run in fifty ended in another state."}, "notes": ["A learned potential took the relaxation's first steps, and DFT finished it. No distortion of lower symmetry was looked for, except any that an order of spins or orbitals brings, so the crystal may be unstable against one.", "The hull is built from a list of measured and predicted phases of these elements, in the same method. Most of those were relaxed by a learned potential and then loosely by DFT, which in a few left the potential's cell as it was.", "The energies of the metals with a U, and of O₂, F₂ and Cl₂, each have a shift that is fitted to measured formation enthalpies.", "A label such as Cl1 counts that element's sites, in the structure's order.", "The formation energy is relative to fcc Ca, V's fitted energy and Cl₂'s fitted energy.", "Our list of phases has no other structure of this formula, so none was compared.", "In our tests on five chlorides and bromides, the gap in r²SCAN with a U was up to 1.5 eV too narrow.", "r²SCAN+U+rVV10 can choose the wrong magnetic order, or give one to a crystal that really has none."], "caution": "Some of these results are doubtful; see the notes after them.", "values": {"formation_energy_eV_per_atom": -2.137, "energy_above_hull_meV_per_atom": 41, "band_gap_eV": 3.01, "gap_is_direct": false, "least_direct_gap_eV": 3.04, "density_g_per_cm3": 2.63, "volume_Å3_per_atom": 24.51, "magnetic_order": "ferromagnetic", "kind_of_order_is_decided_in_this_method": false, "net_moment_μB_per_formula_unit": 3.0, "dimensions_of_bonding": 2, "is_polar": false, "nearest_neighbours_Å": {"V–Cl": 2.5, "Ca–Cl": 2.69}, "neighbours": {"Ca": "6 Cl (4 at 2.69 and 2 at 2.73 Å) [CaCl₆ octahedron, angles 82 to 98°]", "V": "6 Cl (2 at 2.50 and 4 at 2.54 Å) [VCl₆ octahedron, angles 82 to 98°]", "Cl1": "2 V at 2.54 Å and 1 Ca at 2.73 Å", "Cl2": "1 V at 2.50 Å and 2 Ca at 2.69 Å"}, "shortest_distances_of_other_pairs_Å": {"Ca–Ca": 3.83, "V–V": 3.83, "Ca–V": 3.83}, "lowest_mixture_of_other_formulas": [{"formula": "VCl2", "space_group": "P-3m1", "share_of_atoms": 0.5, "formation_energy_eV_per_atom": -1.623, "structure_is_from": "the Materials Project"}, {"formula": "CaCl2", "space_group": "Pbca", "share_of_atoms": 0.5, "formation_energy_eV_per_atom": -2.734, "structure_is_by_analogy": true}], "energy_above_that_mixture_meV_per_atom": 41}, "structure": {"cell": {"a": 13.333, "b": 3.827, "c": 6.638, "beta": 119.73}, "sites": [["Ca", "2a", 0, 0, 0], ["V", "2d", 0, 0.5, 0.5], ["Cl", "4i", 0.119, 0, 0.4745], ["Cl", "4i", 0.3777, 0, 0.068]], "relaxed_in": "r²SCAN+U+rVV10 (U = 1 eV on V)", "before_relaxation": {"source": "a calculated one from the Alexandria database", "space_group": "C2/m", "cell": {"a": 13.65, "b": 3.86, "c": 6.645, "beta": 109.65}, "sites": [["Ca", "2a", 0, 0, 0], ["V", "2d", 0, 0.5, 0.5], ["Cl", "4i", 0.1055, 0, 0.4329], ["Cl", "4i", 0.3886, 0, 0.1152]]}}, "notes_on_the_results": {"notes": ["Another state ties with parallel spins, which are shown by convention.", "Through its 6 Cl, Ca shares edges with 2 Ca and 4 V. Through its 6 Cl, V shares edges with 4 Ca and 2 V.", "The strongest bonds, judged by their lengths, form layers, and the shortest contact between those is Cl–Cl at 3.61 Å.", "The CaCl₂ in the mixture lies 10 meV per atom below a measured form, which is in space group Pnnm (COD 1011280).", "The magnetic order is undecided, since the lowest states are too close to rank with confidence.", "The gap depends on the order: in r²SCAN+U+rVV10 and on the same k-points, another state, with opposed spins and no net moment, has a gap that is 0.15 eV wider.", "Occupations of the d shells' natural orbitals, out of 1 for each spin, with U = 1 eV on V: V, majority 0.99 × 3, 0.16, 0.15 and minority 0.13, 0.12, 0.03 × 3.", "The band gap is indirect, from the zone-boundary point k = (0, 0, 0.5) to a point near k = (1.04, 0.25, −0.21). Both edges of the gap belong to the majority spin. The least direct gap within one spin lies at the zone-boundary point k = (0, 0, 0.5). Here k is in the reciprocal axes of the conventional cell."]}, "run_times": {"relaxation_and_ground_state": ["The learned potential PET-OMat, first guess at the structure, which DFT may not use (6 atoms): 14 s on 4 vCPUs (AMD EPYC).", "r²SCAN+U+rVV10 single point, 16 runs: from 4 s (6 atoms, 45 k-points, spin-polarised, light settings) to 19 s (6 atoms, 72 k-points, spin-polarised) on 4 vCPUs, summing to 2.2 min.", "r²SCAN+U+rVV10 single point, 9 runs (spin-polarised, light settings): from 4 s (12 atoms, 32 k-points) to 14 s (12 atoms, 64 k-points) on 16 vCPUs, summing to 71 s.", "r²SCAN+U+rVV10 relaxation, 5 runs (spin-polarised): from 6 s (6 atoms, 240 k-points, 2 steps) to 12 s (6 atoms, 72 k-points, 9 steps) on 16 vCPUs, summing to 44 s.", "r²SCAN+U+rVV10 single point with band energies, 2 runs (6 atoms, 360 k-points, spin-polarised): 8 s (bands at 20 k-points) and 22 s (bands at 113 k-points) on 16 vCPUs.", "Together these used 48 vCPU-minutes."]}}